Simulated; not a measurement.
{"formula": "Ba2Y(CO3)2F3", "space_group": "Pbcn", "property": "point defect", "of": {"defect": "S on F's site", "site": ["F", "8d", 0.0941, 0.1504, 0.578]}, "method": {"name": "r²SCAN supercell at one k-point, searched from several starting structures in PBEsol, relaxed in VASP, given its energies by single points in our DFT code, corrected for its size, and set against HSE06's band edges", "program": "VASP 6.6.1 for the supercells' structures, with our DFT code for their energies, our DFT code for the band edges and the permittivity, and pydefect 0.10.1 for the correction", "known_error": "Twenty-four acceptors' levels were 0.26 eV from measured ones on average, and mostly too deep; formation energies were 0.5 eV off for Schottky and Frenkel pairs, nearly all in halides, and a like calculation of neutral oxygen vacancies was 0.8 eV off. All those tests but the oxygen vacancies' had VASP's energies for the supercells, and not our DFT code's. The cells weren't relaxed again in our DFT code, which would usually change the energies only slightly. A capture's relaxation and emission peak are more sensitive to that."}, "notes": ["The remaining notes are on the crystal's structure and ground state.", "The gap in r²SCAN is typically 20 to 30% too narrow, by our tests."], "caution": "Some of these results are doubtful; see the notes after them.", "values": {"host_band_gap_eV": 7.36, "stable_charges": [3, 1, 0, -1], "further_charges_may_be_stable": true, "transition_levels": [{"charges": "+3/+1", "above_valence_band_eV": 0.99, "below_conduction_band_eV": 6.38}, {"charges": "+1/0", "above_valence_band_eV": 2.42, "below_conduction_band_eV": 4.94}, {"charges": "0/-1", "above_valence_band_eV": 2.66, "below_conduction_band_eV": 4.7}], "formation_energy_with_fermi_level_at_valence_band_top_eV": {"+3": null, "+2": -1.01, "+1": -0.11, "0": 2.31, "-1": 4.97}, "formation_energy_with_fermi_level_in_mid_gap_eV": 1.29, "growth_for_these_energies": {"favours_the_defect": "most", "chemical_potentials_from_elements_at_0_K_eV": {"S": -0.04, "F": -3.94}, "in_equilibrium_with": ["elemental C", "solid BaCO₃ from the Materials Project", "solid BaS₃ from the Materials Project", "solid BaSO₄ from the Materials Project", "solid Y₂O₂S from the Materials Project"]}, "unpaired_electrons": {"+3": null, "+1": 0, "0": 1, "-1": 0}, "capture_of_a_carrier": {"charge_before": 0, "captures": "electron", "zero_phonon_line_eV": 4.7, "relaxation_energy_eV": 1.03, "mean_phonon_energy_meV": 53, "huang_rhys_factor": 19.3, "classical_barrier_to_nonradiative_capture_eV": 3.27, "emission_peak_if_radiative_eV": 3.67, "emission_width_at_300_K_eV": 0.63}}, "structure": {"cell": {"a": 9.467, "b": 6.96, "c": 11.805}, "sites": [["Ba", "8d", 0.1203, 0.2382, 0.0711], ["Y", "4c", 0, 0.7726, 0.25], ["C", "8d", 0.1943, 0.4795, 0.3204], ["O", "8d", 0.0894, 0.4797, 0.8862], ["O", "8d", 0.1876, 0.4562, 0.7176], ["O", "8d", 0.202, 0.1197, 0.8552], ["F", "4c", 0, 0.1003, 0.25], ["F", "8d", 0.0941, 0.1504, 0.578]], "relaxed_in": "r²SCAN", "starting_structure": "a measured one from the Crystallography Open Database"}, "ground_state": {"method": "r²SCAN", "program": "our DFT code", "energy_above_hull_meV_per_atom": 0, "magnetic_order": "none"}, "notes_on_the_results": {"notes": ["Charges from +3 to −1 were calculated, in a supercell of 112 atoms whose images lie 11.7 Å apart. There, at one mean-value k-point, away from Γ, VASP relaxed 17 defect structures with PBEsol, and then, with r²SCAN, the best at each charge that the defect held. A relaxation stops, often at its first step in the second functional, once it is predicted to gain under 4 meV more in the first or 8 meV in the second, and that gain is counted. One that runs out of steps may have up to 50 meV left. The size correction (after Kumagai and Oba) uses a static permittivity of 7.8 to 9.8 by axis. Of two sites it is on the one that is lowest at a charge of −1, by 0.65 eV in PBEsol. Its other charges were started only there, and on another site its levels may differ.", "Aligned by the mean electrostatic potential, HSE06's valence-band top lies 0.88 eV below r²SCAN's, and its conduction-band bottom 0.44 eV above r²SCAN's, whose gap is 6.05 eV with the supercell's settings. Unless it is said below, a deep level stays put while those edges move, so its depth changes by that edge's shift.", "The formation energies and levels are from single points in our DFT code with r²SCAN, at the same k-point, on the structures that VASP relaxed: the perfect cell's and the defect's at charges of +3, +2, +1, 0 and −1. The elements' energies are our DFT code's too, as the chemical potentials are. The structures, the spins, the orbitals that decide which states count and the relaxation that follows a capture are VASP's. So are r²SCAN's own gap and band edges above, and the energy by which the perfect crystal traps a carrier, which therefore compares only roughly with the energies here.", "The level (+3/+1) takes more than one electron at once, but there the charge +2 lies 0.09 eV higher, so near that a negative U isn't shown.", "At a charge of −1, it has 1 Y at 2.62 Å, 3 Ba at 2.86 to 2.90 Å and 2 O at 3.07 to 3.11 Å, where F had 1 Y at 2.28 Å, 3 Ba at 2.72 to 2.81 Å and 2 O at 2.83 to 2.91 Å, and lies 0.4 Å off the site. At a charge of 0, with one unpaired electron and 75% of the atoms' spin on one S, it has 1 Y at 2.75 Å, 3 Ba at 2.93 to 3.00 Å, 7 O at 3.02 to 3.32 Å and 1 F at 3.17 Å, where F had 1 Y at 2.28 Å, 3 Ba at 2.72 to 2.81 Å, 1 F at 2.82 Å and 5 O at 2.83 to 3.39 Å, and lies 0.5 Å off the site. At a charge of +1, it has 1 O at 1.75 Å and 1 Ba at 2.99 Å, where F had 1 Y at 2.28 Å and 3 Ba at 2.72 to 2.81 Å (of which 2 Ba are now 3.04 to 3.17 Å away and 1 Y is now 2.91 Å away), and lies 0.7 Å off the site, and one O atom has moved 1.1 Å towards the defect's site. At a charge of +3, it has 2 O at 1.63 Å, where F had 1 Y at 2.28 Å and 3 Ba at 2.72 to 2.81 Å (of which 3 Ba are now 3.11 to 3.85 Å away and 1 Y is now 2.68 Å away), and lies 1.2 Å off the site, and one O atom has moved 0.9 Å towards the defect's site.", "At a charge of 0 the defect can capture an electron from the conduction-band bottom, which frees 4.70 eV. The atoms then move, by 3.6 amu^½ Å in mass-weighted distance, and give 1.03 eV to phonons, so the emission peaks at 3.67 eV. Of that relaxation, 0.41 eV is the correction for the cell's size, mostly for the ions' polarisation beyond it. The motion and its forces are only those within the cell. By the forces that set off that motion, the phonons' mean energy is 53 meV, and so the Huang–Rhys factor is 19. That makes the band 0.55 eV wide at half its height in the cold, and 0.63 eV at 300 K. The two states' parabolas cross 3.3 eV up, which is the classical barrier to capture without light. Any error in HSE06's gap passes into these energies. Stiff modes rule the phonons' mean energy, so the Huang–Rhys factor is a lower bound. The electron is taken from its band's edge, though by this method it first traps itself in this crystal, by 1.87 eV, which would lower the zero-phonon line by as much. In our tests in GaN, this method's emission peaks were 0.15 to 0.9 eV too low.", "F₂ and O₂ are taken as no richer than at 1000 K and 1 bar, and all else is at 0 K. With the Fermi level near enough to the valence-band top, or less than 2.39 eV below the conduction-band bottom, its energy is below zero, so it would form until it had pushed the Fermi level back.", "The size correction reaches 2.0 eV, so the energy at a charge of +3 is less sure. By this method, the last hole at a charge of +3 is bound hardly more deeply, if at all, than one that traps itself in the perfect crystal, which gains 1.07 eV with its self-interaction avoided. So it may belong or pass to the host, and that charge may not be stable. The charge 0 is stable by only 0.12 eV, which is within this method's error, so it may not be stable at all. Only the nearest neighbours are listed, so longer bonds may be left out. HSE06 often makes so wide a gap too narrow, by a few tenths of an eV or, in the widest, by over 2 eV, so levels may lie further from one edge or both than is given, and one just inside the true gap may be missed. The edges' error also passes into the formation energies of charged states, and of those with a shallow or localised carrier.", "With two or more holes, this defect may have a lower structure than the search found, since the atoms around it can then bond or move in more ways than were tried. So the values that this is likeliest to change aren't given, and the others are for the structures that were found."]}, "run_times": {"this_property": ["Our DFT code, r²SCAN single point, 7 runs: from 17 s (56 atoms, 12 k-points) to 1.7 min (112 atoms, 1 k-point, spin-polarised) on 4 vCPUs, summing to 7.4 min.", "Our DFT code, HSE06 single point with band energies (56 atoms, 8 k-points, bands at 5 k-points): 6.5 min on 32 vCPUs (AMD EPYC).", "Our DFT code, r²SCAN single point with band energies (56 atoms, 45 k-points, bands at 4 k-points): 25 s on 16 vCPUs (AMD EPYC).", "Our DFT code, r²SCAN DFPT Γ-point phonons, permittivity and Born charges with their ground state (56 atoms, 12 k-points, further k-points of its own for the field's response): 4.3 min on 16 vCPUs (AMD EPYC).", "pydefect, finite-size charge corrections, 22 runs: 2 to 3 s each on 4 vCPUs (AMD EPYC), summing to 54 s.", "Its runs, timed or not, include those on the perfect crystal, and any on an element, but not those behind its hull of competing phases."]}}